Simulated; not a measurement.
{"material": "amorphous Al₀.₇La₀.₃O₁.₅ on GaN", "family": "amorphous insulators on GaN and silicon carbide", "design": {"channel": "GaN", "host": "Al", "guest": "La", "share": 0.3, "nitrogen": 0}, "what": "one cell of amorphous Al₀.₇La₀.₃O₁.₅", "formula": "Al31La13O66", "method": "Quenched from the melt with the learned potential PET-MAD, which also gave the vibrations, and relaxed with its cell in r²SCAN (our DFT code). The gap with vibrations is from one snapshot, so its difference from the gap at rest is noisy. A gap is at Γ. It passes over one filled level for every 20 anions, and up to as many empty ones that are spread over fewer than ten atoms. Our DFT code is version 0.2.0, and VASP is version 6.6.1, in our patched build r10. PET-MAD gives forces in two ways, as the gradient of its energy and by a quicker direct prediction, which needn't agree with it. This cell was quenched with the gradient, and the glasses in the method's own check against measurements with the direct forces. The optical permittivity is from r²SCAN in VASP.", "check_against_measurements": {"summary": "Barriers for holes were compared with 18 photoemission values from three groups, mostly of simple oxides on GaN. A change of insulator within one group's values was 0.63 eV off, against 1.03 eV for predicting no change, but among the metal oxides alone it was hardly better than predicting no change. Barriers for electrons failed the same check (1.6 eV off, no better than no change), and oxynitrides, the interface's own dipole and the other properties are unchecked.", "properties": {"barrier for holes": {"bar": "missed, with an error in a change of 0.63 eV, where 0.5 was allowed and predicting no change gives 1.03", "least_change_taken_as_resolved": "0.65 eV"}}, "failed": {"barrier for electrons": "an error in a change of 1.63 eV, against a bar of 0.50 and 1.60 for predicting no change"}}, "known_limit": "Against 12 measured cases on GaN and SiC, ten of this method's conduction edges were within about 0.8 eV, as often high as low. MgO's was about 3 eV too low, and that of an oxide of Al and Ti 1.5 eV too high. So a change in the barrier for electrons between insulators was no better than predicting none.", "caveats": ["By our own rule, a cell is partly crystallised if its cations' strongest Bragg peak is over half a perfect crystal's. Glassy ones have 0.15 to 0.4 of it, and some lie between.", "The hybrid's gaps of these glasses can miss those of real films by about 2 eV either way. Silica's is 9.9 eV against a measured 8.9 (Afanas'ev and Stesmans, 2000), and MgO's barriers on GaN are 2.3 eV for holes and 0.1 for electrons, against a measured 1.2 and 2.8 (Supardan and colleagues, 2019)."], "quench_ps": 13.8, "partly_crystallised": false, "density_g_cm3": 4.017, "optical_permittivity_zz": 3.104, "gap_ev": {"r2scan": 4.185, "hse06": 5.222, "dielectric_dependent_pbe0": 6.63, "dielectric_dependent_pbe0_with_vibrations": 6.52}, "cations": {"Al": {"anions_around": 4.258, "median_bond_angstrom": 1.779}, "La": {"anions_around": 6.538, "median_bond_angstrom": 2.489}}, "largest_force_left_ev_angstrom": 0.044, "structure_from_learned_potential": {"lattice_angstrom": [[11.546, 0.0, 0.0], [0.0, 11.546, 0.0], [0.0, 0.0, 11.546]], "sites_fractional": [["O", 0.2757, 0.783, 0.6842], ["La", 0.1349, 0.6116, 0.72], ["O", 0.2714, 0.7451, 0.2683], ["O", 0.1225, 0.2806, 0.2116], ["O", 0.1936, 0.4288, 0.6803], ["La", 0.7924, 0.9037, 0.0483], ["Al", 0.4906, 0.5508, 0.8296], ["La", 0.88, 0.8291, 0.7509], ["Al", 0.4115, 0.7861, 0.3115], ["O", 0.9009, 0.9784, 0.8829], ["Al", 0.1899, 0.1137, 0.888], ["O", 0.0266, 0.4683, 0.8543], ["O", 0.736, 0.0593, 0.6175], ["O", 0.4252, 0.066, 0.3924], ["O", 0.1812, 0.1094, 0.3897], ["O", 0.6829, 0.8109, 0.6698], ["Al", 0.3165, 0.6476, 0.0002], ["O", 0.7841, 0.8505, 0.236], ["La", 0.2729, 0.4175, 0.5037], ["O", 0.3306, 0.3165, 0.0631], ["Al", 0.502, 0.5769, 0.1734], ["Al", 0.018, 0.3262, 0.7993], ["Al", 0.6466, 0.9338, 0.586], ["O", 0.3459, 0.7982, 0.0041], ["O", 0.6246, 0.1717, 0.8615], ["O", 0.4841, 0.6939, 0.5604], ["O", 0.5013, 0.6573, 0.3129], ["Al", 0.9057, 0.7331, 0.2356], ["O", 0.0648, 0.6836, 0.2644], ["O", 0.2514, 0.6116, 0.526], ["La", 0.6049, 0.0425, 0.2848], ["Al", 0.9946, 0.8225, 0.516], ["O", 0.456, 0.0271, 0.0347], ["O", 0.352, 0.2918, 0.3126], ["O", 0.3415, 0.5746, 0.8675], ["La", 0.3139, 0.3521, 0.8293], ["O", 0.8702, 0.9147, 0.5325], ["Al", 0.9771, 0.2717, 0.5257], ["O", 0.0063, 0.1178, 0.5314], ["O", 0.067, 0.9102, 0.6326], ["Al", 0.3958, 0.9816, 0.5156], ["O", 0.9497, 0.3285, 0.662], ["O", 0.9757, 0.6916, 0.5975], ["O", 0.1029, 0.887, 0.4235], ["Al", 0.2039, 0.6186, 0.1986], ["Al", 0.8119, 0.4706, 0.2122], ["Al", 0.3106, 0.1354, 0.3196], ["Al", 0.6298, 0.7196, 0.9431], ["O", 0.0413, 0.3743, 0.4317], ["O", 0.5582, 0.6864, 0.8146], ["O", 0.7791, 0.7236, 0.9153], ["Al", 0.7982, 0.8863, 0.3858], ["O", 0.3675, 0.8426, 0.4498], ["Al", 0.1283, 0.0229, 0.5051], ["Al", 0.7139, 0.3073, 0.4384], ["O", 0.8331, 0.2287, 0.4903], ["O", 0.7698, 0.447, 0.0691], ["O", 0.4076, 0.3288, 0.6456], ["La", 0.4967, 0.0324, 0.8384], ["O", 0.3546, 0.5816, 0.1336], ["O", 0.6053, 0.2377, 0.3619], ["O", 0.8686, 0.0942, 0.088], ["O", 0.2006, 0.4753, 0.262], ["Al", 0.9375, 0.1112, 0.9527], ["Al", 0.5038, 0.3093, 0.2735], ["O", 0.9619, 0.4582, 0.1935], ["O", 0.1667, 0.6448, 0.0468], ["O", 0.8121, 0.615, 0.2584], ["O", 0.483, 0.8764, 0.2151], ["O", 0.5462, 0.4352, 0.2027], ["La", 0.8618, 0.5747, 0.4588], ["O", 0.908, 0.2363, 0.8707], ["Al", 0.0631, 0.4004, 0.2821], ["La", 0.046, 0.0971, 0.2107], ["O", 0.5147, 0.4163, 0.8919], ["O", 0.939, 0.7658, 0.0876], ["La", 0.7583, 0.229, 0.7216], ["O", 0.5908, 0.8644, 0.9786], ["O", 0.1085, 0.9137, 0.1844], ["O", 0.2078, 0.9729, 0.8326], ["La", 0.6241, 0.3282, 0.0199], ["Al", 0.5453, 0.6027, 0.4499], ["O", 0.3377, 0.155, 0.9099], ["O", 0.2825, 0.1094, 0.1752], ["Al", 0.4603, 0.8794, 0.0647], ["O", 0.6638, 0.3433, 0.5787], ["Al", 0.3807, 0.1611, 0.0704], ["O", 0.1402, 0.2349, 0.8139], ["O", 0.5033, 0.9786, 0.623], ["O", 0.5142, 0.2046, 0.1568], ["O", 0.2622, 0.0106, 0.588], ["O", 0.6815, 0.6173, 0.5223], ["Al", 0.5282, 0.405, 0.599], ["Al", 0.8534, 0.0705, 0.506], ["Al", 0.1382, 0.8162, 0.2939], ["Al", 0.6028, 0.6764, 0.6594], ["O", 0.9052, 0.7673, 0.3919], ["Al", 0.3377, 0.7304, 0.5568], ["O", 0.7748, 0.4125, 0.3498], ["La", 0.9368, 0.582, 0.9899], ["O", 0.8194, 0.0404, 0.3585], ["O", 0.5665, 0.6344, 0.0498], ["O", 0.4864, 0.4629, 0.4617], ["La", 0.1213, 0.8502, 0.9927], ["Al", 0.2043, 0.9139, 0.6958], ["O", 0.5505, 0.524, 0.6901], ["O", 0.0855, 0.0882, 0.9969], ["Al", 0.2605, 0.3436, 0.1912], ["O", 0.0285, 0.7312, 0.8523], ["O", 0.6502, 0.9038, 0.4359]]}, "structure_after_r2scan": {"lattice_angstrom": [[11.341, -0.06, 0.095], [-0.06, 11.675, 0.224], [0.095, 0.224, 11.552]], "sites_fractional": [["O", 0.282, 0.7844, 0.6846], ["La", 0.1337, 0.6163, 0.7228], ["O", 0.2759, 0.744, 0.2667], ["O", 0.1145, 0.2801, 0.2153], ["O", 0.1867, 0.4343, 0.6856], ["La", 0.7858, 0.9014, 0.0433], ["Al", 0.4954, 0.5463, 0.8319], ["La", 0.8804, 0.8397, 0.7502], ["Al", 0.4184, 0.7831, 0.3093], ["O", 0.8764, 0.998, 0.871], ["Al", 0.1793, 0.114, 0.8855], ["O", 0.0183, 0.4733, 0.855], ["O", 0.742, 0.0495, 0.6162], ["O", 0.4262, 0.0647, 0.3853], ["O", 0.1735, 0.1053, 0.3879], ["O", 0.6888, 0.8036, 0.6606], ["Al", 0.32, 0.6456, 0.0019], ["O", 0.7904, 0.8596, 0.2352], ["La", 0.2709, 0.4224, 0.5107], ["O", 0.323, 0.3148, 0.0619], ["Al", 0.5058, 0.5748, 0.174], ["Al", 0.0087, 0.334, 0.8014], ["Al", 0.65, 0.9294, 0.5825], ["O", 0.3451, 0.7966, 0.0044], ["O", 0.6144, 0.1729, 0.856], ["O", 0.4875, 0.6869, 0.5596], ["O", 0.5056, 0.6539, 0.312], ["Al", 0.9075, 0.7392, 0.235], ["O", 0.0663, 0.6823, 0.2669], ["O", 0.2503, 0.6158, 0.5282], ["La", 0.6096, 0.0436, 0.2751], ["Al", 0.9991, 0.8183, 0.5171], ["O", 0.4496, 0.0273, 0.0309], ["O", 0.3515, 0.2869, 0.3086], ["O", 0.3439, 0.5732, 0.8715], ["La", 0.307, 0.3563, 0.8394], ["O", 0.8777, 0.9136, 0.5296], ["Al", 0.9773, 0.2698, 0.5313], ["O", 0.0106, 0.1185, 0.5464], ["O", 0.0694, 0.907, 0.6346], ["Al", 0.3999, 0.9775, 0.51], ["O", 0.9432, 0.3279, 0.6637], ["O", 0.9756, 0.6888, 0.5999], ["O", 0.1148, 0.8809, 0.4289], ["Al", 0.205, 0.617, 0.2024], ["Al", 0.8059, 0.479, 0.2164], ["Al", 0.3062, 0.133, 0.3176], ["Al", 0.6268, 0.7243, 0.9358], ["O", 0.043, 0.3747, 0.4373], ["O", 0.5625, 0.681, 0.8101], ["O", 0.7799, 0.7312, 0.9132], ["Al", 0.8106, 0.8927, 0.3826], ["O", 0.3763, 0.8406, 0.4463], ["Al", 0.128, 0.019, 0.5087], ["Al", 0.7118, 0.3036, 0.4386], ["O", 0.8351, 0.2247, 0.4866], ["O", 0.7714, 0.4573, 0.0714], ["O", 0.4016, 0.3301, 0.6577], ["La", 0.4809, 0.0373, 0.8311], ["O", 0.3558, 0.5797, 0.1372], ["O", 0.6114, 0.2337, 0.3522], ["O", 0.8479, 0.093, 0.0868], ["O", 0.1995, 0.4719, 0.264], ["Al", 0.9224, 0.1162, 0.9529], ["Al", 0.5053, 0.3038, 0.2653], ["O", 0.9591, 0.4645, 0.2008], ["O", 0.1664, 0.6421, 0.0495], ["O", 0.8098, 0.6219, 0.2575], ["O", 0.4911, 0.8752, 0.2095], ["O", 0.5508, 0.434, 0.2019], ["La", 0.8715, 0.5739, 0.4569], ["O", 0.8937, 0.2487, 0.8808], ["Al", 0.0594, 0.3981, 0.2856], ["La", 0.0359, 0.093, 0.213], ["O", 0.5179, 0.4159, 0.9029], ["O", 0.9398, 0.7696, 0.0851], ["La", 0.7599, 0.2131, 0.7205], ["O", 0.5859, 0.8679, 0.9646], ["O", 0.1015, 0.9112, 0.1903], ["O", 0.2111, 0.9783, 0.8293], ["La", 0.6411, 0.3232, 0.0143], ["Al", 0.5494, 0.5983, 0.4501], ["O", 0.327, 0.1583, 0.9117], ["O", 0.277, 0.1068, 0.1752], ["Al", 0.4598, 0.8804, 0.0606], ["O", 0.6569, 0.3271, 0.5794], ["Al", 0.3756, 0.161, 0.0677], ["O", 0.1286, 0.2389, 0.8179], ["O", 0.5055, 0.9732, 0.619], ["O", 0.5145, 0.2041, 0.1489], ["O", 0.2668, 0.0094, 0.5854], ["O", 0.6874, 0.612, 0.521], ["Al", 0.5282, 0.4009, 0.6067], ["Al", 0.8623, 0.069, 0.5054], ["Al", 0.1415, 0.8133, 0.2982], ["Al", 0.6091, 0.6697, 0.6554], ["O", 0.9108, 0.7705, 0.3905], ["Al", 0.3416, 0.7306, 0.5573], ["O", 0.7707, 0.4181, 0.3559], ["La", 0.9378, 0.5874, 0.9942], ["O", 0.853, 0.0424, 0.3538], ["O", 0.5655, 0.6441, 0.0507], ["O", 0.4856, 0.462, 0.4701], ["La", 0.1274, 0.8491, 0.9996], ["Al", 0.2085, 0.9124, 0.6976], ["O", 0.5587, 0.5167, 0.6944], ["O", 0.0711, 0.0803, 0.9934], ["Al", 0.2566, 0.3431, 0.192], ["O", 0.0353, 0.7435, 0.853], ["O", 0.6592, 0.9159, 0.4305]]}, "run_times": ["r²SCAN and HSE06 on the channel's crystal in our DFT code (4 atoms): 11 s on 16 vCPUs (Intel Xeon).", "melt and quench of the insulator on the channel with PET-MAD, 10 runs (292 atoms): 901 to 1,461 s each on 16 vCPUs (AMD EPYC, Intel Xeon).", "r²SCAN relaxation of the stack in our DFT code, 10 runs (382 atoms): 425 to 1,135 s each on 16 vCPUs (AMD EPYC, Intel Xeon).", "melt, quench and vibrations of the glass with PET-MAD, on its energy's gradient, 6 runs (110 atoms): 4,251 to 4,314 s each on 4 vCPUs (AMD EPYC).", "r²SCAN relaxation of the glass in our DFT code, 6 runs (110 atoms): 75 to 379 s each on 16 vCPUs (AMD EPYC, Intel Xeon).", "levels of the glass in our DFT code, once with HSE06 and twice with dielectric-dependent PBE0, 6 runs (110 atoms): 180 to 323 s each on 16 vCPUs (AMD EPYC)."]}